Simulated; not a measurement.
{"series": "The step along [0-11] (that of faces tilted towards (100)) on Mo(211)", "what_changes": "the terraces' width", "about": "These values are gathered from the members' own records, and the series may have further members that aren't given here. A pair of members is compared in the methods that have both. The methods disagree on it if two put it in opposite orders, each by more than any stated margin, and it's otherwise too close to tell if one is within that margin. Signs are counted likewise. A percentage is null where the mean size is within the margin. Agreement between methods doesn't show that they're right.", "quantities": [{"quantity": "the step's energy, in meV/Å", "methods_and_checks": ["Single points in VASP on PBEsol's structures, each stretched to the method's own bulk lattice, at 0 K and with no reconstruction. The slabs are about 18 Å thick, with 0.3 eV of smearing. The method missed our check against 13 measured step energies: r²SCAN+rVV10 was within 20% on Cu, Ag, Pt and Pb, but far off on TiN(111) and Nb(110). Its dipoles were 28% and 76% under two measured ones."], "members": [{"member": "4.5 Å, on (411)", "r²SCAN+rVV10": 97.7, "PBEsol": 92.6, "RPBE": 80.9, "LDA": 95.5}, {"member": "7.2 Å, on (311)", "r²SCAN+rVV10": 106.8, "PBEsol": 100.6, "RPBE": 88.4, "LDA": 103.8}, {"member": "9.9 Å, on (833)", "r²SCAN+rVV10": 113.0, "PBEsol": 105.5, "RPBE": 93.4, "LDA": 108.4}, {"member": "15.4 Å, on (12 5 5)", "r²SCAN+rVV10": 114.0, "PBEsol": 106.2, "RPBE": 93.8, "LDA": 109.2}], "agreement": {"margin": 3.0, "all methods": {"on_each_member's_sign": {"agree": 4, "disagree": 0}, "on_each_pair's_order": {"agree": 5, "disagree": 0, "too_close_to_tell": 1}}, "PBEsol against r²SCAN+rVV10": {"on_each_member's_sign": {"agree": 4, "disagree": 0}, "on_each_pair's_order": {"agree": 5, "disagree": 0, "too_close_to_tell": 1}, "mean_difference": -6.65, "mean_absolute_difference_as_percent_of_the_mean_size": 6.2, "mean_absolute_difference_in_changes_between_members_as_percent_of_their_mean_size": 17.1}, "RPBE against r²SCAN+rVV10": {"on_each_member's_sign": {"agree": 4, "disagree": 0}, "on_each_pair's_order": {"agree": 5, "disagree": 0, "too_close_to_tell": 1}, "mean_difference": -18.7, "mean_absolute_difference_as_percent_of_the_mean_size": 17.4, "mean_absolute_difference_in_changes_between_members_as_percent_of_their_mean_size": 20.7}, "LDA against r²SCAN+rVV10": {"on_each_member's_sign": {"agree": 4, "disagree": 0}, "on_each_pair's_order": {"agree": 5, "disagree": 0, "too_close_to_tell": 1}, "mean_difference": -3.65, "mean_absolute_difference_as_percent_of_the_mean_size": 3.4, "mean_absolute_difference_in_changes_between_members_as_percent_of_their_mean_size": 17.1}}}, {"quantity": "the step's dipole, in debye for each period", "methods_and_checks": ["Single points in VASP on PBEsol's structures, each stretched to the method's own bulk lattice, at 0 K and with no reconstruction. The slabs are about 18 Å thick, with 0.3 eV of smearing. The method missed our check against 13 measured step energies: r²SCAN+rVV10 was within 20% on Cu, Ag, Pt and Pb, but far off on TiN(111) and Nb(110). Its dipoles were 28% and 76% under two measured ones."], "members": [{"member": "4.5 Å, on (411)", "r²SCAN+rVV10": 0.156, "PBEsol": 0.145, "RPBE": 0.154, "LDA": 0.138}, {"member": "7.2 Å, on (311)", "r²SCAN+rVV10": 0.187, "PBEsol": 0.161, "RPBE": 0.174, "LDA": 0.15}, {"member": "9.9 Å, on (833)", "r²SCAN+rVV10": 0.169, "PBEsol": 0.149, "RPBE": 0.157, "LDA": 0.141}, {"member": "15.4 Å, on (12 5 5)", "r²SCAN+rVV10": 0.163, "PBEsol": 0.142, "RPBE": 0.152, "LDA": 0.132}], "agreement": {"margin": 0.02, "all methods": {"on_each_member's_sign": {"agree": 4, "disagree": 0}, "on_each_pair's_order": {"agree": 0, "disagree": 0, "too_close_to_tell": 6}}, "PBEsol against r²SCAN+rVV10": {"on_each_member's_sign": {"agree": 4, "disagree": 0}, "on_each_pair's_order": {"agree": 0, "disagree": 0, "too_close_to_tell": 6}, "mean_difference": -0.0195, "mean_absolute_difference_as_percent_of_the_mean_size": 11.6, "mean_absolute_difference_in_changes_between_members_as_percent_of_their_mean_size": null}, "RPBE against r²SCAN+rVV10": {"on_each_member's_sign": {"agree": 4, "disagree": 0}, "on_each_pair's_order": {"agree": 1, "disagree": 0, "too_close_to_tell": 5}, "mean_difference": -0.0095, "mean_absolute_difference_as_percent_of_the_mean_size": 5.6, "mean_absolute_difference_in_changes_between_members_as_percent_of_their_mean_size": null}, "LDA against r²SCAN+rVV10": {"on_each_member's_sign": {"agree": 4, "disagree": 0}, "on_each_pair's_order": {"agree": 0, "disagree": 0, "too_close_to_tell": 6}, "mean_difference": -0.0285, "mean_absolute_difference_as_percent_of_the_mean_size": 16.9, "mean_absolute_difference_in_changes_between_members_as_percent_of_their_mean_size": null}}}]}